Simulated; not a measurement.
{"formula": "PtSi", "space_group": "P4/nmm", "property": "surface energy and work function", "of": {"face": "(0 0 1)", "termination": "Pt, with Si at 0.76 Å beneath it as cut"}, "method": {"name": "r²SCAN on a slab", "program": "dft", "known_error": "In our r²SCAN tests, work functions were 0.2 eV too low on average and up to 0.7 (37 faces of 16 crystals), and five elements' mean surface energies within 21% of measurement; compounds' are untested."}, "notes": ["The surface stress is rough: in our test on one face of a metal, it went from 0.8 to 1.9 N/m with the mesh and the thickness.", "The cut breaks 34.0 Pt–Pt (3.00 Å) and 17.0 Pt–Si (2.52 Å) bonds per nm², for the two new faces together.", "The slab is bare and stoichiometric. A learned potential (PET-OMat) chose its cut and starting positions, from which r²SCAN relaxed it. A reconstruction may have been missed, and no other thickness was tried.", "The values leave out spin–orbit coupling."], "structure": {"origin_choice": 2, "cell": {"a": 3.43, "c": 4.937}, "sites": [["Pt", "2c", 0.25, 0.25, 0.1783], ["Si", "2c", 0.25, 0.25, 0.6674]], "relaxed_in": "r²SCAN", "starting_structure": "a calculated one from the Alexandria database", "slab": {"atoms": 24, "thickness_A": 14.8, "surface_cell": {"a": 4.85, "b": 4.85, "gamma": 90.0}}}, "values": {"surface_energy_J_per_m2": 0.92, "work_function_eV": 4.21, "tensile_surface_stress_averaged_over_directions_N_per_m": 2.5, "outer_atoms_move_out_from_slab_middle_A": {"Pt": -0.15}}, "measured": ["Measured on PtSi (Pnma): work function 5.4 eV (300 K).", "Measured on PtSi (Pnma): work function 5.4 eV (approximate mid-value of reported values)."], "ground_state": {"method": "r²SCAN", "program": "dft", "energy_above_hull_meV_per_atom": 71, "magnetic_order": "none"}, "notes_on_the_results": {"notes": ["Relaxing doubles the face's cell.", "The remaining notes are on the crystal's structure and ground state.", "The crystal lies 71 meV per atom above another structure of this formula, a measured one (COD 2106969) in space group Pnma."]}, "run_times": {"this_property": ["The learned potential PET-OMat, first guess at the structure, which DFT may not use (4 atoms): 12 s on 4 vCPUs (AMD EPYC).", "The learned potential PET-OMat, screening and relaxations of candidate slabs, 3 runs (at most 112 atoms): from 42 s (1 face) to 1.8 min (13 faces) on 16 vCPUs (AMD EPYC), summing to 3.2 min.", "r²SCAN relaxation in a fixed cell, 4 runs (cell with vacuum): from 21 s (20 atoms, 88 k-points, 5 steps) to 78 s (40 atoms, 48 k-points, 8 steps) on 16 vCPUs (AMD EPYC), summing to 2.5 min.", "r²SCAN single point, 5 runs: from 11 s (8 atoms, 1,672 k-points) to 65 s (40 atoms, 88 k-points, cell with vacuum) on 16 vCPUs (AMD EPYC), summing to 2.5 min.", "r²SCAN single point, 3 runs: from 18 s (4 atoms, 3,344 k-points) to 32 s (4 atoms, 3,564 k-points) on 4 vCPUs (AMD EPYC), summing to 70 s.", "Together these used 2.3 vCPU-hours.", "These runs were for 4 cuts of its faces together."]}}